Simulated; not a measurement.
{"series": "Ions by the loss of Cl from M(SiH3)Cl3, in the gas", "what_changes": "the central atom, M", "about": "These values are gathered from the members' own records, and the series may have further members that aren't given here. A pair of members is compared in the methods that have both. The methods disagree on it if two put it in opposite orders, each by more than any stated margin, and it's otherwise too close to tell if one is within that margin. Signs are counted likewise. A percentage is null where the mean size is within the margin. Agreement between methods doesn't show that they're right.", "quantities": [{"quantity": "the threshold at 0 K of dissociative attachment, with the electron on what is lost, in eV", "methods_and_checks": ["A threshold is the least energy that an electron has to bring for the parts at rest, with no barrier or resonance calculated, and a negative one means that the step gives out energy. Single points in PySCF, in a triple-zeta basis with diffuse functions (quadruple zeta for CCSD(T)), on ωB97X-D3(BJ) structures, with a shared spin–orbit shift and, unless the value is vertical, zero-point energy. A member may never have been made. Each ion has the lowest form that any start reached. Other isomers weren't searched for, and may lie lower. Thresholds of attachment aren't checked against measurements."], "members": [{"member": "e⁻ + Ti(SiH3)Cl3 → Ti(SiH3)Cl2 + Cl⁻", "note": "ωB97M-V is 0.36 eV from CCSD(T) for this value, so the main value is unsure.", "ωB97M-V": 0.56, "PBE0-D3(BJ)": 0.71, "r²SCAN-D4": 0.97, "B2GP-PLYP-D3(BJ)": 0.94, "CCSD(T)": 0.92}, {"member": "e⁻ + Zr(SiH3)Cl3 → Zr(SiH3)Cl2 + Cl⁻", "ωB97M-V": 1.52, "PBE0-D3(BJ)": 1.58, "r²SCAN-D4": 1.61, "B2GP-PLYP-D3(BJ)": 1.68, "CCSD(T)": 1.61}, {"member": "e⁻ + Hf(SiH3)Cl3 → Hf(SiH3)Cl2 + Cl⁻", "ωB97M-V": 1.85, "PBE0-D3(BJ)": 1.87, "r²SCAN-D4": 1.9, "B2GP-PLYP-D3(BJ)": 1.96, "CCSD(T)": 1.89}, {"member": "e⁻ + V(SiH3)Cl3 → V(SiH3)Cl2 + Cl⁻", "note": "ωB97M-V is 0.36 eV from CCSD(T) for this value, so the main value is unsure. In the reference determinant of B2GP-PLYP-D3(BJ), V(SiH3)Cl3 is a mixture of spins (⟨S²⟩ is 1.07, against 0.75 for a pure doublet), which makes B2GP-PLYP-D3(BJ) less sure. Its own record has more doubts.", "ωB97M-V": -0.25, "PBE0-D3(BJ)": -0.1, "r²SCAN-D4": 0.2, "B2GP-PLYP-D3(BJ)": -0.09, "CCSD(T)": 0.11}, {"member": "e⁻ + Si(SiH3)Cl3 → Si(SiH3)Cl2 + Cl⁻", "ωB97M-V": 1.07, "PBE0-D3(BJ)": 0.97, "r²SCAN-D4": 0.92, "B2GP-PLYP-D3(BJ)": 1.03, "CCSD(T)": 1.08}], "agreement": {"margin": 0.05, "all methods": {"on_each_member's_sign": {"agree": 4, "disagree": 1}, "on_each_pair's_order": {"agree": 9, "disagree": 0, "too_close_to_tell": 1}}, "PBE0-D3(BJ) against ωB97M-V": {"on_each_member's_sign": {"agree": 5, "disagree": 0}, "on_each_pair's_order": {"agree": 10, "disagree": 0}, "mean_difference": 0.056, "mean_absolute_difference_as_percent_of_the_mean_size": 9.1, "mean_absolute_difference_in_changes_between_members_as_percent_of_their_mean_size": 12.2}, "r²SCAN-D4 against ωB97M-V": {"on_each_member's_sign": {"agree": 4, "disagree": 1}, "on_each_pair's_order": {"agree": 9, "disagree": 0, "too_close_to_tell": 1}, "mean_difference": 0.17, "mean_absolute_difference_as_percent_of_the_mean_size": 21.9, "mean_absolute_difference_in_changes_between_members_as_percent_of_their_mean_size": 30.2}, "B2GP-PLYP-D3(BJ) against ωB97M-V": {"on_each_member's_sign": {"agree": 5, "disagree": 0}, "on_each_pair's_order": {"agree": 10, "disagree": 0}, "mean_difference": 0.154, "mean_absolute_difference_as_percent_of_the_mean_size": 16.2, "mean_absolute_difference_in_changes_between_members_as_percent_of_their_mean_size": 17.2}, "CCSD(T) against ωB97M-V": {"on_each_member's_sign": {"agree": 4, "disagree": 1}, "on_each_pair's_order": {"agree": 10, "disagree": 0}, "mean_difference": 0.172, "mean_absolute_difference_as_percent_of_the_mean_size": 16.4, "mean_absolute_difference_in_changes_between_members_as_percent_of_their_mean_size": 19.8}}}, {"quantity": "the threshold at 0 K of dissociative ionisation, in eV", "methods_and_checks": ["A threshold is the least energy that an electron has to bring for the parts at rest, with no barrier or resonance calculated, and a negative one means that the step gives out energy. Single points in PySCF, in a triple-zeta basis with diffuse functions (quadruple zeta for CCSD(T)), on ωB97X-D3(BJ) structures, with a shared spin–orbit shift and, unless the value is vertical, zero-point energy. A member may never have been made. Each ion has the lowest form that any start reached. Other isomers weren't searched for, and may lie lower. The check that follows covers only the members that are marked as within it. On 16 measured thresholds of dissociative ionisation (of halomethanes, three hydrides and three carbonyls), ωB97M-V is off by a mean of 0.25 eV (2.1%), which passes the limit of 3% that was set beforehand, as do its trends."], "members": [{"member": "e⁻ + Ti(SiH3)Cl3 → Ti(SiH3)Cl2⁺ (rearranged) + Cl + 2 e⁻", "note": "Ti(SiH3)Cl2⁺ has 1 new Ti–H contact at a bonding distance (2.02 Å) and 1 new Si–Cl contact at a bonding distance (2.10 Å). So this value isn't comparable with an intact ion's. ωB97M-V is 0.62 eV from CCSD(T) for this value, so the main value is unsure. CCSD(T) is unsure, since its triples move it by 0.83 eV for this value.", "ωB97M-V": 11.71, "PBE0-D3(BJ)": 11.94, "r²SCAN-D4": 12.42, "B2GP-PLYP-D3(BJ)": 12.18, "CCSD(T)": 12.33}, {"member": "e⁻ + Zr(SiH3)Cl3 → Zr(SiH3)Cl2⁺ (rearranged) + Cl + 2 e⁻", "note": "Zr(SiH3)Cl2⁺ has 1 new Zr–H contact at a bonding distance (2.05 Å). So this value isn't comparable with an intact ion's.", "ωB97M-V": 12.17, "PBE0-D3(BJ)": 12.13, "r²SCAN-D4": 12.2, "B2GP-PLYP-D3(BJ)": 12.19, "CCSD(T)": 12.2}, {"member": "e⁻ + Hf(SiH3)Cl3 → Hf(SiH3)Cl2⁺ + Cl + 2 e⁻", "ωB97M-V": 12.76, "PBE0-D3(BJ)": 12.67, "r²SCAN-D4": 12.78, "B2GP-PLYP-D3(BJ)": 12.73, "CCSD(T)": 12.76}, {"member": "e⁻ + V(SiH3)Cl3 → V(SiH3)Cl2⁺ (rearranged) + Cl + 2 e⁻", "note": "V(SiH3)Cl2⁺ has 1 new V–H contact at a bonding distance (1.94 Å) and 1 new Si–Cl contact at a bonding distance (2.11 Å). So this value isn't comparable with an intact ion's. ωB97M-V is 0.52 eV from CCSD(T) for this value, so the main value is unsure. CCSD(T) is unsure, since its triples move it by 0.95 eV for this value. Its own record has more doubts.", "ωB97M-V": 10.51, "PBE0-D3(BJ)": 10.73, "r²SCAN-D4": 11.26, "B2GP-PLYP-D3(BJ)": 10.61, "CCSD(T)": 11.03}, {"member": "e⁻ + Si(SiH3)Cl3 → Si(SiH3)Cl2⁺ + Cl + 2 e⁻", "ωB97M-V": 11.8, "PBE0-D3(BJ)": 11.84, "r²SCAN-D4": 11.88, "B2GP-PLYP-D3(BJ)": 11.75, "CCSD(T)": 11.85}], "agreement": {"margin": 0.05, "all methods": {"on_each_member's_sign": {"agree": 5, "disagree": 0}, "on_each_pair's_order": {"agree": 8, "disagree": 2}}, "PBE0-D3(BJ) against ωB97M-V": {"on_each_member's_sign": {"agree": 5, "disagree": 0}, "on_each_pair's_order": {"agree": 9, "disagree": 1}, "mean_difference": 0.072, "mean_absolute_difference_as_percent_of_the_mean_size": 1.1, "mean_absolute_difference_in_changes_between_members_as_percent_of_their_mean_size": 18.1}, "r²SCAN-D4 against ωB97M-V": {"on_each_member's_sign": {"agree": 5, "disagree": 0}, "on_each_pair's_order": {"agree": 8, "disagree": 2}, "mean_difference": 0.318, "mean_absolute_difference_as_percent_of_the_mean_size": 2.7, "mean_absolute_difference_in_changes_between_members_as_percent_of_their_mean_size": 43.1}, "B2GP-PLYP-D3(BJ) against ωB97M-V": {"on_each_member's_sign": {"agree": 5, "disagree": 0}, "on_each_pair's_order": {"agree": 8, "disagree": 1, "too_close_to_tell": 1}, "mean_difference": 0.102, "mean_absolute_difference_as_percent_of_the_mean_size": 1.1, "mean_absolute_difference_in_changes_between_members_as_percent_of_their_mean_size": 23.6}, "CCSD(T) against ωB97M-V": {"on_each_member's_sign": {"agree": 5, "disagree": 0}, "on_each_pair's_order": {"agree": 8, "disagree": 2}, "mean_difference": 0.244, "mean_absolute_difference_as_percent_of_the_mean_size": 2.1, "mean_absolute_difference_in_changes_between_members_as_percent_of_their_mean_size": 34.9}}}, {"quantity": "the threshold at 0 K of dissociative attachment, with the electron on what remains, in eV", "methods_and_checks": ["A threshold is the least energy that an electron has to bring for the parts at rest, with no barrier or resonance calculated, and a negative one means that the step gives out energy. Single points in PySCF, in a triple-zeta basis with diffuse functions (quadruple zeta for CCSD(T)), on ωB97X-D3(BJ) structures, with a shared spin–orbit shift and, unless the value is vertical, zero-point energy. A member may never have been made. Each ion has the lowest form that any start reached. Other isomers weren't searched for, and may lie lower. Thresholds of attachment aren't checked against measurements."], "members": [{"member": "e⁻ + Ti(SiH3)Cl3 → Ti(SiH3)Cl2⁻ + Cl", "note": "ωB97M-V is 0.48 eV from CCSD(T) for this value, so the main value is unsure. CCSD(T) is unsure, since its triples move it by 0.75 eV for this value.", "ωB97M-V": 1.8, "PBE0-D3(BJ)": 1.98, "r²SCAN-D4": 2.41, "B2GP-PLYP-D3(BJ)": 2.3, "CCSD(T)": 2.27}, {"member": "e⁻ + Zr(SiH3)Cl3 → Zr(SiH3)Cl2⁻ + Cl", "ωB97M-V": 3.3, "PBE0-D3(BJ)": 3.29, "r²SCAN-D4": 3.36, "B2GP-PLYP-D3(BJ)": 3.5, "CCSD(T)": 3.37}, {"member": "e⁻ + Hf(SiH3)Cl3 → Hf(SiH3)Cl2⁻ + Cl", "note": "The singlet of Hf(SiH3)Cl2⁻ lies too close to its triplet to be sure of its spin.", "ωB97M-V": 4.1, "PBE0-D3(BJ)": 3.99, "r²SCAN-D4": 4.05, "B2GP-PLYP-D3(BJ)": 4.2, "CCSD(T)": 4.07}, {"member": "e⁻ + V(SiH3)Cl3 → V(SiH3)Cl2⁻ + Cl", "note": "ωB97M-V is 0.45 eV from CCSD(T) for this value, so the main value is unsure. CCSD(T) is unsure, since its triples move it by 0.86 eV for this value. Its own record has more doubts.", "ωB97M-V": 0.48, "PBE0-D3(BJ)": 0.69, "r²SCAN-D4": 1.18, "B2GP-PLYP-D3(BJ)": 0.66, "CCSD(T)": 0.93}, {"member": "e⁻ + Si(SiH3)Cl3 → Si(SiH3)Cl2⁻ + Cl", "ωB97M-V": 2.11, "PBE0-D3(BJ)": 2.14, "r²SCAN-D4": 2.21, "B2GP-PLYP-D3(BJ)": 2.16, "CCSD(T)": 2.13}], "agreement": {"margin": 0.05, "all methods": {"on_each_member's_sign": {"agree": 5, "disagree": 0}, "on_each_pair's_order": {"agree": 9, "disagree": 1}}, "PBE0-D3(BJ) against ωB97M-V": {"on_each_member's_sign": {"agree": 5, "disagree": 0}, "on_each_pair's_order": {"agree": 10, "disagree": 0}, "mean_difference": 0.06, "mean_absolute_difference_as_percent_of_the_mean_size": 4.6, "mean_absolute_difference_in_changes_between_members_as_percent_of_their_mean_size": 9.5}, "r²SCAN-D4 against ωB97M-V": {"on_each_member's_sign": {"agree": 5, "disagree": 0}, "on_each_pair's_order": {"agree": 9, "disagree": 1}, "mean_difference": 0.284, "mean_absolute_difference_as_percent_of_the_mean_size": 12.9, "mean_absolute_difference_in_changes_between_members_as_percent_of_their_mean_size": 23.5}, "B2GP-PLYP-D3(BJ) against ωB97M-V": {"on_each_member's_sign": {"agree": 5, "disagree": 0}, "on_each_pair's_order": {"agree": 9, "disagree": 1}, "mean_difference": 0.206, "mean_absolute_difference_as_percent_of_the_mean_size": 8.7, "mean_absolute_difference_in_changes_between_members_as_percent_of_their_mean_size": 11.4}, "CCSD(T) against ωB97M-V": {"on_each_member's_sign": {"agree": 5, "disagree": 0}, "on_each_pair's_order": {"agree": 9, "disagree": 1}, "mean_difference": 0.196, "mean_absolute_difference_as_percent_of_the_mean_size": 8.8, "mean_absolute_difference_in_changes_between_members_as_percent_of_their_mean_size": 16.4}}}]}